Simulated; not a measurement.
{"formula": "MgFeTi(PO4)3", "space_group": "R3c", "property": "relaxed structure and formation energy", "method": {"name": "r²SCAN+U (U = 2.5 eV on Fe and 1.4 eV on Ti)", "program": "dft", "known_error": "On oxides and halides with a U in our tests, it missed measured formation enthalpies by 0.03 eV per atom and volumes by 1% on average. Its competing phases and elements may have used any of our builds. Put on one zero, their energies agreed within 0.13 meV per atom in nine of ten, but about one magnetic run in fifty ended in another state."}, "notes": ["A learned potential took the relaxation's first steps, and DFT finished it. No distortion of lower symmetry was looked for, except any that an order of spins or orbitals brings, so the crystal may be unstable against one.", "The hull is built from a list of measured and predicted phases of these elements, in the same method. Most of those were relaxed by a learned potential and then loosely by DFT, which in a few left the potential's cell as it was.", "The energies of the metals with a U, and of O₂, F₂ and Cl₂, each have a shift that is fitted to measured formation enthalpies.", "A label such as O1 counts that element's sites, in the structure's order.", "The formation energy is relative to hcp Mg, Fe's fitted energy, Ti's fitted energy, black P (measured enthalpies usually start from red P or else from white P, which lies higher) and O₂'s fitted energy.", "Our list of phases has no other structure of this formula, so none was compared.", "The relaxed crystal is itself among the listed phases, one from the Materials Project.", "In our tests on oxides, the gap in r²SCAN with a U missed measured ones by 0.5 eV on average, and was about as often too wide as too narrow.", "r²SCAN+U can choose the wrong magnetic order, or give one to a crystal that really has none."], "values": {"formation_energy_eV_per_atom": -2.653, "energy_above_hull_meV_per_atom": 3, "band_gap_eV": 2.97, "gap_is_direct": true, "least_direct_gap_eV": 2.97, "density_g_per_cm3": 3.17, "volume_Å3_per_atom": 12.02, "magnetic_order": "antiferromagnetic", "kind_of_order_is_decided_in_this_method": true, "net_moment_μB_per_formula_unit": 0.0, "dimensions_of_bonding": 3, "is_polar": true, "nearest_neighbours_Å": {"P–O": 1.51, "Ti–O": 1.87, "Fe–O": 1.91, "Mg–O": 2.12}, "neighbours": {"Mg": "6 O (3 at 2.12 and 3 at 2.16 Å)", "Fe": "6 O (3 at 1.91 and 3 at 2.07 Å) [FeO₆ octahedron, angles 78 to 99°]", "Ti": "6 O (3 at 1.87 and 3 at 2.05 Å) [TiO₆ octahedron, angles 77 to 97°]", "P": "4 O (1 at 1.51, 1 at 1.53 and 2 at 1.55 Å)", "O1": "1 P at 1.55 Å and 1 Ti at 1.87 Å (P–O–Ti 156°)", "O2": "1 P at 1.55 Å, 1 Ti at 2.05 Å and 1 Mg at 2.16 Å", "O3": "1 P at 1.51 Å and 1 Fe at 1.91 Å (P–O–Fe 152°)", "O4": "1 P at 1.53 Å, 1 Fe at 2.07 Å and 1 Mg at 2.12 Å"}, "shortest_distances_of_other_pairs_Å": {"Mg–Fe": 2.91, "Mg–Ti": 3.0}, "lowest_mixture_of_other_formulas": [{"formula": "FePO4", "space_group": "P-1", "share_of_atoms": 0.333, "formation_energy_eV_per_atom": -2.197, "structure_is_from": "the Materials Project"}, {"formula": "MgTi4(PO4)6", "space_group": "R-3", "share_of_atoms": 0.324, "formation_energy_eV_per_atom": -2.857, "structure_is_from": "the Materials Project"}, {"formula": "Mg2P2O7", "space_group": "P2_1/c", "share_of_atoms": 0.204, "formation_energy_eV_per_atom": -2.866, "structure_is_from": "the Materials Project"}, {"formula": "MgTi2O2(PO4)2", "space_group": "P2_1/c", "share_of_atoms": 0.139, "formation_energy_eV_per_atom": -2.976, "structure_is_from": "the Materials Project"}], "energy_above_that_mixture_meV_per_atom": 3}, "structure": {"cell": {"a": 8.553, "c": 20.486}, "sites": [["Mg", "6a", 0, 0, 0.0004], ["Fe", "6a", 0, 0, 0.1425], ["Ti", "6a", 0, 0, 0.3541], ["P", "18b", 0.0383, 0.3702, 0.4139], ["O", "18b", 0.0032, 0.1913, 0.8085], ["O", "18b", 0.0175, 0.1809, 0.4237], ["O", "18b", 0.1447, 0.463, 0.3535], ["O", "18b", 0.166, 0.4824, 0.7397]], "relaxed_in": "r²SCAN+U (U = 2.5 eV on Fe and 1.4 eV on Ti)", "before_relaxation": {"source": "a calculated one from the Materials Project", "space_group": "R3c", "cell": {"a": 8.621, "c": 20.699}, "sites": [["Mg", "6a", 0, 0, 0], ["Fe", "6a", 0, 0, 0.1426], ["Ti", "6a", 0, 0, 0.3535], ["P", "18b", 0.0381, 0.3713, 0.4139], ["O", "18b", 0.0041, 0.1902, 0.8081], ["O", "18b", 0.0208, 0.1836, 0.4233], ["O", "18b", 0.1411, 0.4662, 0.3535], ["O", "18b", 0.1661, 0.4836, 0.7404]]}}, "notes_on_the_results": {"notes": ["Through its 6 O, Mg shares faces with 1 Fe and 1 Ti, and corners with 6 P. Through its 6 O, Fe shares a face with 1 Mg, and corners with 6 P. Through its 6 O, Ti shares a face with 1 Mg, and corners with 6 P. Through its 4 O, P shares corners with 2 Mg, 2 Fe and 2 Ti.", "The FePO₄ in the mixture lies 17 meV per atom below a measured form, which is in space group P3_121 (COD 1518115).", "Occupations of the d shells' natural orbitals, out of 1 for each spin, with U = 2.5 eV on Fe and 1.4 eV on Ti: Fe, majority 1.00, 0.99 × 4 and minority 0.21 × 2, 0.10 × 2, 0.07; Ti, 0.27 × 2, 0.17 × 2, 0.14 in both spins.", "The band gap is direct, at Γ."]}, "run_times": {"relaxation_and_ground_state": ["The learned potential PET-OMat, first guess at the structure, which DFT may not use (36 atoms): 10 s on 4 vCPUs (AMD EPYC).", "r²SCAN+U single point, 3 runs (36 atoms, 3×3×3 k-mesh, spin-polarised): from 30 s (light settings) to 37 s on 4 vCPUs (AMD EPYC), summing to 99 s.", "r²SCAN+U single point, 7 runs (spin-polarised): from 8 s (36 atoms, 3×3×3 k-mesh, light settings) to 60 s (72 atoms, 16 k-points, light settings) on 16 vCPUs (AMD EPYC), summing to 3.8 min.", "r²SCAN+U relaxation (36 atoms, 3×3×3 k-mesh, spin-polarised, 7 steps): 28 s on 16 vCPUs (AMD EPYC).", "r²SCAN+U single point (36 atoms, 3×3×3 k-mesh, light settings): 48 s on 4 vCPUs (AMD EPYC).", "r²SCAN+U single point with band energies, 2 runs (36 atoms, 108 k-points, spin-polarised): 36 s (bands at 3 k-points) and 55 s (bands at 43 k-points) on 16 vCPUs (AMD EPYC).", "Together these used 1.7 vCPU-hours."]}}